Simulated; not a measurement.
{"material": "amorphous SiO₂/largely crystalline HfO₂ with an oxide layer of Bi, at 10.9×10¹⁴ cations/cm²", "family": "thinner and thicker dipole layers between amorphous silica and largely crystalline hafnia", "design": {"dopant": "Bi", "codopant": null, "share": 50, "cations": 12}, "added_cations_1e14_per_cm2": {"Bi": 10.88}, "method": "Learned potentials made this structure. NEP89 quenched the two films, and PET-MAD relaxed them, and then, with every mass set to 25 u, melted the middle of the stack at 5000 K, held it at 3200 K for 4.5 ps, cooled it to 1400 K in 9 ps and then to 100 K, and relaxed it. r²SCAN at 500 eV (PAW, Γ point, dipole correction) then relaxed it for up to 12 steps, towards 0.12 eV/Å. Atoms tagged 0 stayed where the potentials put them, and those tagged 2 moved as one body. The undoped stacks' and crystalline oxides' values were calculated beforehand in the DFT code, with the same PAW files. A threshold shift is the vacuum step of a blank, which is the same stack with a layer of HfO₂, less this stack's. The blank's layer has as many cations as this one. What HSE06 adds to the blank is taken from a blank with eight. No cell was tested for whether bonds still join the silica to the hafnia.", "check_against_measurements": "At this dose the method failed its check. With La, Al and Y, mean shifts from the blank were 0.37 V off, where predicting no shift gives 0.29, though the three came out in the measured order. From the stack with no layer, which wasn't the check's zero, they were 0.20 V off. The measured values were interpolated or scaled from other doses, and the other elements and quantities are unchecked at this one. No measured shift was compared for Bi.", "limits": "There is no silicon channel, gate metal or fixed charge, and the layer was put at the interface by hand. The potentials have no explicit long-range electrostatics. PET-MAD's energies favour large dipoles more than r²SCAN's do, so it probably exaggerates differences between layers. The slab's free faces can set its gap. The melt's height is fixed by an assumed volume for each oxide, which the added thickness mostly repeats.", "note": "This is one small glass. Its step scatters from glass to glass by 0.6 to 1.2 V, depending on the layer, so only the mean of many is a prediction. A state's shares are as the DFT code divides it among the atoms, and another division would give other shares.", "zero_of_the_shifts": "The blank only adds HfO₂ to HfO₂, which should shift nothing, yet its vacuum step lies 0.41 ± 0.05 V from that of the stack with no layer, for an unknown cause. So the zero of these shifts is unsure by about that much, and those from the blank were mostly more negative than the measured ones.", "threshold_shift_of_all_cells_V": {"mean": -0.987, "standard_error": 0.062, "cells": 127, "mean_from_the_stack_with_no_layer": -0.577}, "r2SCAN": {"vacuum_step_hafnia_less_silica_eV": 0.425, "slab_gap_eV": 2.813, "highest_filled_state_shares": {"O": 0.79, "Si": 0.0, "Hf": 0.03, "Bi": 0.18}, "lowest_empty_state_shares": {"O": 0.43, "Si": 0.01, "Hf": 0.02, "Bi": 0.54}, "threshold_shift_V": -2.082, "largest_force_left_eV_per_angstrom": 0.05, "dopants": {"Bi": {"effective_coordination_number": 3.92, "oxygen_bond_angstrom": 2.193, "share_of_its_oxygens_on_Si": 0.25, "share_of_its_oxygens_on_Hf": 0.56}}, "Si_O_Si_bridges": 43, "oxygens_on_one_Si": 10, "O_O_bonds": 0}, "structure_from_the_learned_potentials": {"cell_angstrom": [10.5, 10.5, 31.0], "elements": "O O O O O O O O Si O Si O O O Si O Si O O Si O Si O O Si Si Si O O O Si O O O Si O Si O O O Si O O O O O O O O Si Si Si Si O Si O O O O Si O O Si O Si O Si O O O Si Si Hf O O Hf Hf O O O O Hf O O O O O Hf O Hf O O O O Hf O O Hf O Hf O Hf O O O O O O Hf O O O O Hf Hf Hf O Hf O O Hf O O O Hf O Hf O O O Hf Hf O O Hf O Hf O O O Hf O Hf O O Bi Bi O Bi Bi Bi Bi Bi O O O O O Bi O O O O O Bi Bi Bi Bi O O O O O O", "tags": "001010101101101100101000000111100101010101101000101000101111001110101011212122221212212111121121211212122211222212112122112122122122112111121211111111111111111111111111111111", "positions_angstrom": [[5.346, 7.885, 5.405], [6.791, 5.822, 5.806], [8.468, 10.324, 10.134], [0.037, 2.566, 6.621], [8.6, 4.37, 11.905], [3.437, 4.273, 8.04], [7.789, 2.289, 10.229], [1.665, 0.792, 5.653], [3.532, 8.93, 10.926], [4.895, 8.813, 11.838], [1.586, 2.216, 6.415], [7.222, 4.796, 9.775], [7.666, 8.598, 11.988], [2.336, 8.826, 7.152], [7.444, 0.857, 9.473], [1.871, 3.402, 9.981], [7.77, 0.373, 6.254], [4.191, 5.452, 5.782], [1.427, 8.175, 15.041], [1.474, 7.513, 7.628], [4.599, 1.383, 12.245], [8.383, 5.905, 6.075], [7.542, 0.557, 7.849], [5.347, 9.317, 7.602], [9.937, 8.491, 5.865], [5.214, 8.133, 8.716], [2.143, 9.734, 5.79], [0.544, 3.885, 12.102], [2.366, 1.442, 17.151], [3.851, 8.098, 9.562], [8.925, 9.562, 11.476], [5.153, 6.782, 7.801], [8.458, 3.424, 7.941], [3.194, 4.328, 12.123], [2.932, 2.97, 8.855], [3.388, 10.47, 10.454], [5.375, 6.476, 6.204], [5.935, 6.49, 11.997], [8.534, 5.994, 7.7], [6.018, 3.657, 11.754], [9.028, 3.075, 6.443], [1.836, 5.876, 20.043], [9.86, 4.817, 9.715], [8.937, 9.77, 5.955], [0.217, 6.35, 11.577], [9.098, 7.178, 5.329], [3.725, 9.862, 5.35], [1.899, 6.135, 6.848], [10.212, 8.736, 10.926], [8.52, 4.809, 8.811], [6.273, 7.966, 11.438], [2.922, 4.879, 6.609], [5.168, 9.394, 5.973], [10.449, 7.977, 7.32], [5.121, 9.302, 17.578], [0.84, 8.941, 5.086], [6.41, 8.03, 9.795], [2.076, 1.839, 12.147], [9.323, 0.047, 12.685], [1.991, 3.368, 11.619], [6.382, 10.398, 5.54], [2.355, 1.893, 7.802], [0.851, 7.622, 10.771], [4.198, 2.389, 9.708], [4.569, 1.091, 10.644], [8.192, 1.866, 5.746], [3.221, 1.212, 13.149], [2.261, 3.598, 5.817], [1.346, 7.263, 9.254], [8.988, 4.465, 5.591], [10.046, 4.886, 11.338], [7.427, 3.677, 11.003], [3.906, 2.402, 25.489], [4.353, 9.418, 20.513], [2.617, 4.155, 25.859], [5.391, 7.681, 20.573], [1.241, 4.154, 24.389], [0.119, 9.404, 24.092], [7.898, 5.897, 23.898], [7.893, 9.399, 23.898], [4.954, 0.308, 18.359], [3.903, 9.402, 25.489], [4.075, 4.107, 21.874], [5.372, 5.903, 24.091], [5.057, 7.652, 25.91], [9.047, 4.163, 17.856], [2.645, 9.402, 23.906], [3.396, 6.013, 18.191], [1.665, 9.651, 20.107], [5.637, 4.12, 20.525], [0.645, 0.34, 15.397], [7.863, 7.651, 25.85], [6.72, 0.552, 22.231], [6.246, 4.216, 18.534], [1.24, 7.655, 24.391], [9.277, 7.636, 21.929], [2.612, 0.652, 25.86], [2.836, 9.435, 21.807], [3.991, 7.522, 21.99], [3.909, 5.902, 25.487], [5.168, 2.715, 16.448], [6.492, 4.154, 24.384], [6.648, 9.136, 17.061], [10.303, 7.655, 25.914], [5.059, 4.153, 25.911], [2.615, 7.655, 25.862], [9.28, 0.613, 22.058], [1.565, 4.159, 22.273], [9.151, 9.402, 25.482], [2.648, 5.906, 23.905], [0.121, 2.404, 24.093], [5.367, 9.404, 24.094], [7.181, 4.528, 15.958], [9.153, 2.403, 25.482], [5.428, 0.637, 20.577], [3.951, 2.327, 17.955], [5.055, 0.654, 25.913], [2.789, 2.472, 21.768], [7.862, 0.655, 25.846], [10.302, 0.653, 25.91], [0.235, 0.68, 20.532], [6.733, 2.313, 20.382], [7.864, 4.156, 25.859], [6.725, 7.73, 22.221], [6.484, 0.654, 24.381], [7.895, 2.411, 23.898], [8.116, 9.386, 21.795], [0.124, 5.905, 24.098], [10.306, 4.152, 25.912], [1.477, 0.619, 22.265], [1.238, 0.654, 24.389], [9.153, 5.901, 25.484], [6.834, 9.426, 20.124], [4.299, 2.418, 19.96], [6.487, 7.654, 24.38], [1.519, 7.684, 22.185], [2.865, 5.79, 21.761], [4.745, 7.923, 18.462], [6.774, 6.011, 20.318], [2.647, 2.4, 23.907], [8.211, 5.919, 21.76], [5.369, 2.404, 24.093], [8.187, 2.361, 21.771], [6.802, 4.18, 22.215], [3.034, 4.077, 17.965], [3.456, 8.431, 14.574], [0.247, 6.958, 16.21], [8.728, 1.85, 15.337], [9.126, 10.417, 14.792], [8.382, 9.996, 18.282], [5.221, 4.425, 15.2], [7.587, 2.741, 17.059], [0.01, 4.011, 19.802], [2.222, 8.172, 11.525], [3.101, 2.12, 14.488], [9.394, 9.501, 20.118], [4.347, 5.849, 20.034], [1.733, 6.963, 17.608], [0.337, 7.592, 20.295], [3.989, 0.805, 21.991], [2.997, 10.155, 13.472], [9.281, 4.166, 21.682], [9.359, 2.162, 20.087], [4.005, 9.392, 16.357], [1.444, 9.918, 17.517], [1.288, 2.312, 15.575], [7.634, 5.776, 18.144], [4.761, 5.079, 10.881], [4.379, 5.906, 16.415], [5.94, 0.521, 10.012], [1.563, 2.227, 20.216], [9.853, 8.604, 17.235], [9.24, 6.0, 19.815], [10.484, 0.609, 18.345]]}, "structure_after_r2SCAN": {"cell_angstrom": [10.5, 10.5, 31.0], "elements": "O O O O O O O O Si O Si O O O Si O Si O O Si O Si O O Si Si Si O O O Si O O O Si O Si O O O Si O O O O O O O O Si Si Si Si O Si O O O O Si O O Si O Si O Si O O O Si Si Hf O O Hf Hf O O O O Hf O O O O O Hf O Hf O O O O Hf O O Hf O Hf O Hf O O O O O O Hf O O O O Hf Hf Hf O Hf O O Hf O O O Hf O Hf O O O Hf Hf O O Hf O Hf O O O Hf O Hf O O Bi Bi O Bi Bi Bi Bi Bi O O O O O Bi O O O O O Bi Bi Bi Bi O O O O O O", "tags": "001010101101101100101000000111100101010101101000101000101111001110101011212122221212212111121121211212122211222212112122112122122122112111121211111111111111111111111111111111", "positions_angstrom": [[5.346, 7.885, 5.405], [6.791, 5.822, 5.806], [8.467, 10.294, 10.094], [0.037, 2.566, 6.621], [8.607, 4.374, 11.899], [3.437, 4.273, 8.04], [7.818, 2.281, 10.231], [1.665, 0.792, 5.653], [3.542, 8.951, 10.934], [4.933, 8.814, 11.802], [1.586, 2.216, 6.415], [7.223, 4.78, 9.767], [7.697, 8.557, 11.948], [2.336, 8.826, 7.152], [7.453, 0.853, 9.476], [1.868, 3.427, 9.961], [7.77, 0.373, 6.254], [4.191, 5.452, 5.782], [1.391, 7.97, 14.745], [1.474, 7.513, 7.628], [4.604, 1.379, 12.235], [8.383, 5.905, 6.075], [7.542, 0.557, 7.849], [5.347, 9.317, 7.602], [9.937, 8.491, 5.865], [5.214, 8.133, 8.716], [2.143, 9.734, 5.79], [0.544, 3.834, 12.092], [2.526, 1.089, 17.024], [3.863, 8.098, 9.57], [8.959, 9.497, 11.4], [5.153, 6.782, 7.801], [8.458, 3.424, 7.941], [3.187, 4.331, 12.096], [2.932, 2.97, 8.855], [3.413, 10.468, 10.399], [5.375, 6.476, 6.204], [5.932, 6.473, 11.958], [8.534, 5.994, 7.7], [6.022, 3.643, 11.732], [9.028, 3.075, 6.443], [1.96, 5.663, 19.706], [9.856, 4.81, 9.712], [8.937, 9.77, 5.955], [0.277, 6.299, 11.565], [9.098, 7.178, 5.329], [3.725, 9.862, 5.35], [1.899, 6.135, 6.848], [10.187, 8.633, 10.789], [8.52, 4.809, 8.811], [6.292, 7.949, 11.409], [2.922, 4.879, 6.609], [5.168, 9.394, 5.973], [10.449, 7.977, 7.32], [5.212, 9.025, 17.294], [0.84, 8.941, 5.086], [6.429, 8.019, 9.766], [2.114, 1.799, 12.037], [9.459, -0.035, 12.567], [1.998, 3.343, 11.603], [6.382, 10.398, 5.54], [2.355, 1.893, 7.802], [0.876, 7.574, 10.741], [4.2, 2.397, 9.7], [4.573, 1.096, 10.641], [8.192, 1.866, 5.746], [3.194, 1.157, 13.113], [2.261, 3.598, 5.817], [1.378, 7.211, 9.229], [8.988, 4.465, 5.591], [10.066, 4.853, 11.335], [7.44, 3.666, 11.003], [3.992, 2.161, 25.165], [4.469, 9.172, 20.235], [2.703, 3.914, 25.535], [5.477, 7.417, 20.263], [1.327, 3.913, 24.065], [0.205, 9.163, 23.768], [7.984, 5.656, 23.574], [7.979, 9.158, 23.574], [5.127, 0.037, 18.065], [3.989, 9.161, 25.166], [4.18, 3.856, 21.558], [5.458, 5.662, 23.767], [5.143, 7.411, 25.586], [9.231, 4.054, 17.494], [2.731, 9.161, 23.582], [3.448, 5.728, 17.885], [1.78, 9.441, 19.752], [5.746, 3.866, 20.202], [0.843, 0.138, 15.198], [7.949, 7.41, 25.526], [6.823, 0.292, 21.903], [6.464, 3.97, 18.226], [1.326, 7.414, 24.067], [9.385, 7.41, 21.627], [2.698, 0.411, 25.537], [2.929, 9.2, 21.491], [4.095, 7.258, 21.679], [3.995, 5.661, 25.163], [5.359, 2.448, 16.143], [6.578, 3.912, 24.06], [6.734, 8.792, 16.784], [10.39, 7.414, 25.59], [5.145, 3.912, 25.588], [2.701, 7.414, 25.538], [9.384, 0.388, 21.739], [1.647, 3.927, 21.912], [9.238, 9.161, 25.158], [2.735, 5.665, 23.582], [0.207, 2.163, 23.769], [5.454, 9.163, 23.77], [7.294, 4.351, 15.622], [9.239, 2.162, 25.158], [5.535, 0.394, 20.277], [4.132, 2.028, 17.64], [5.141, 0.412, 25.59], [2.902, 2.223, 21.455], [7.948, 0.414, 25.523], [10.388, 0.412, 25.587], [0.323, 0.472, 20.196], [6.85, 2.062, 20.065], [7.95, 3.914, 25.536], [6.824, 7.495, 21.894], [6.571, 0.413, 24.058], [7.981, 2.17, 23.575], [8.226, 9.152, 21.488], [0.21, 5.664, 23.774], [10.392, 3.91, 25.589], [1.57, 0.37, 21.93], [1.324, 0.413, 24.065], [9.239, 5.66, 25.161], [6.956, 9.157, 19.785], [4.425, 2.168, 19.643], [6.573, 7.413, 24.057], [1.614, 7.457, 21.842], [2.977, 5.54, 21.442], [4.78, 7.684, 18.182], [6.874, 5.773, 20.004], [2.733, 2.159, 23.583], [8.298, 5.694, 21.465], [5.455, 2.163, 23.769], [8.291, 2.132, 21.462], [6.891, 3.943, 21.886], [3.186, 3.782, 17.607], [3.424, 8.249, 14.344], [0.229, 6.703, 15.893], [9.232, 1.852, 15.107], [9.333, 10.346, 14.662], [8.396, 9.724, 17.99], [5.303, 4.196, 14.941], [7.797, 2.628, 16.768], [0.171, 3.81, 19.594], [2.225, 8.162, 11.486], [3.009, 2.073, 14.425], [9.502, 9.281, 19.796], [4.456, 5.573, 19.706], [1.775, 6.599, 17.208], [0.415, 7.371, 19.97], [4.092, 0.567, 21.68], [3.037, 10.066, 13.292], [9.379, 3.943, 21.423], [9.473, 1.974, 19.776], [4.09, 9.177, 16.09], [1.557, 9.625, 17.322], [1.224, 2.145, 15.688], [7.772, 5.617, 17.871], [4.759, 5.064, 10.861], [4.494, 5.697, 16.145], [5.947, 0.539, 10.0], [1.67, 2.003, 19.903], [9.874, 8.314, 16.988], [9.33, 5.772, 19.547], [10.586, 0.407, 18.003]]}, "run_times": ["melt and quench of 2 cells with the learned potential PET-MAD, 64 runs (174 atoms): 2,103 to 5,799 s each on 4 vCPUs (AMD EPYC, Intel Xeon).", "r²SCAN relaxation, 127 runs (174 atoms): 125 to 728 s each on 16 vCPUs (AMD EPYC, Intel Xeon).", "HSE06 single point, 4 runs (174 atoms): 515 to 901 s each on 16 vCPUs (AMD EPYC)."]}